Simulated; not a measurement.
{"material": "amorphous SiO₂/largely crystalline HfO₂ with an oxide layer of 75% Th and 25% Ba", "family": "dipole layers between amorphous silica and largely crystalline hafnia", "design": {"dopant": "Th", "codopant": "Ba", "share": 25}, "added_cations_1e14_per_cm2": {"Ba": 1.81, "Th": 5.44}, "method": "Learned potentials made this structure. NEP89 quenched the two films, and PET-MAD relaxed them, and then, with every mass set to 25 u, melted the middle of the stack at 5000 K, held it at 3200 K for 4.5 ps, cooled it to 1400 K in 9 ps and then to 100 K, and relaxed it. r²SCAN at 500 eV (PAW, Γ point, dipole correction) then relaxed it for up to 12 steps, towards 0.12 eV/Å. Atoms tagged 0 stayed where the potentials put them, and those tagged 2 moved as one body. The undoped stacks' and crystalline oxides' values were calculated beforehand in the DFT code, with the same PAW files. A threshold shift is the vacuum step of a blank, which is the same stack with a layer of HfO₂, less this stack's.", "check_against_measurements": "This method missed its check: for six elements, differences between mean shifts were 0.32 V off, where 0.25 was allowed and predicting no change gives 0.44. That supports a large change's direction, and not its size. The other quantities are unchecked. No measured shift was compared for Ba. No measured shift was compared for Th.", "limits": "There is no silicon channel, gate metal or fixed charge, and the layer was put at the interface by hand. The potentials have no explicit long-range electrostatics. PET-MAD's energies favour large dipoles more than r²SCAN's do, so it probably exaggerates differences between layers. The slab's free faces can set its gap. The melt's height is fixed by an assumed volume for each oxide, which the added thickness mostly repeats.", "note": "This is one small glass. Its step scatters from glass to glass by 0.6 to 1.2 V, depending on the layer, so only the mean of many is a prediction. A state's shares are as the DFT code divides it among the atoms, and another division would give other shares.", "zero_of_the_shifts": "The blank only adds HfO₂ to HfO₂, which should shift nothing, yet its vacuum step lies 0.26 ± 0.05 V from that of the stack with no layer, for an unknown cause. So the zero of these shifts is unsure by about that much, and those from the blank were mostly more negative than the measured ones.", "threshold_shift_of_all_cells_V": {"mean": -0.793, "standard_error": 0.072, "cells": 128, "mean_from_the_stack_with_no_layer": -0.529}, "r2SCAN": {"vacuum_step_hafnia_less_silica_eV": -1.323, "slab_gap_eV": 3.788, "highest_filled_state_shares": {"O": 0.92, "Si": 0.01, "Hf": 0.03, "Th": 0.04, "Ba": 0.0}, "lowest_empty_state_shares": {"O": 0.47, "Si": 0.0, "Hf": 0.48, "Th": 0.03, "Ba": 0.01}, "threshold_shift_V": -0.676, "largest_force_left_eV_per_angstrom": 0.069, "dopants": {"Ba": {"effective_coordination_number": 6.46, "oxygen_bond_angstrom": 2.728, "share_of_its_oxygens_on_Si": 0.13, "share_of_its_oxygens_on_Hf": 0.73}, "Th": {"effective_coordination_number": 5.05, "oxygen_bond_angstrom": 2.283, "share_of_its_oxygens_on_Si": 0.32, "share_of_its_oxygens_on_Hf": 0.56}}, "Si_O_Si_bridges": 43, "oxygens_on_one_Si": 10, "O_O_bonds": 0}, "HSE06_on_that_structure": {"vacuum_step_hafnia_less_silica_eV": -1.423, "slab_gap_eV": 4.797}, "structure_from_the_learned_potentials": {"cell_angstrom": [10.5, 10.5, 30.0], "elements": "O O O O Si O O Si O O O Si O O Si O O Si O O O O O O O O O O Si O Si O Si O O Si O Si O O O O Si O Si O O Si O O Si Si Si O O Si O O O O O Si Si O Si Si O Si Si Si O O O O O O O O O O O Hf Hf O Hf Hf O O O O O O O O O O O O O Hf O Hf O Hf O O O Hf O O O O Hf O O O O O Hf O Hf O Hf Hf Hf Hf Hf Hf Hf Hf O O O Hf Hf O O Hf O O O Hf O Hf O Th Ba O Ba Th O O O Th Th O O Th O O O O O O O Th", "tags": "1011110101001111001100110100100110001000100101010101011100000001010010011121111122212121112221212222221212111222111122121121111121221222222211121111111111111111111111", "positions_angstrom": [[1.225, 1.886, 10.096], [8.316, 8.392, 5.586], [6.028, 4.976, 15.312], [2.665, 1.376, 12.263], [2.579, 2.272, 10.941], [9.289, 1.056, 11.275], [6.318, 6.711, 5.407], [9.5, 3.041, 14.196], [1.421, 1.264, 5.661], [5.95, 1.03, 10.69], [6.534, 1.057, 6.086], [5.37, 5.598, 6.099], [4.031, 9.662, 10.283], [4.333, 5.261, 9.783], [1.129, 8.262, 12.656], [2.63, 3.855, 11.252], [9.181, 1.003, 5.727], [1.27, 0.757, 8.958], [1.297, 7.418, 14.006], [5.985, 1.952, 13.334], [0.269, 9.429, 5.862], [5.67, 9.144, 5.894], [10.136, 8.13, 11.876], [3.162, 7.537, 9.046], [2.613, 5.385, 7.702], [7.704, 7.187, 12.193], [7.86, 4.992, 8.263], [8.038, 2.604, 7.444], [4.047, 4.717, 11.296], [3.978, 0.631, 5.862], [2.709, 4.539, 6.318], [9.266, 6.225, 10.154], [2.661, 8.733, 10.018], [3.137, 3.019, 6.615], [5.168, 0.045, 8.159], [8.206, 8.943, 8.486], [1.461, 9.737, 9.574], [0.126, 0.5, 6.245], [1.202, 4.577, 5.726], [2.591, 0.856, 8.031], [6.326, 7.825, 16.32], [9.595, 8.329, 7.908], [6.825, 8.054, 6.168], [4.101, 5.942, 12.303], [2.78, 1.459, 6.53], [3.762, 1.818, 9.914], [8.992, 4.563, 5.924], [8.821, 7.452, 11.082], [10.44, 6.802, 5.933], [7.582, 2.974, 11.518], [10.389, 5.257, 6.406], [2.613, 0.186, 13.376], [3.793, 6.082, 8.543], [1.142, 9.886, 13.067], [9.514, 3.623, 10.011], [6.133, 2.319, 11.775], [3.939, 5.173, 5.43], [8.042, 10.459, 7.921], [7.034, 8.044, 7.797], [0.086, 0.824, 7.857], [4.993, 6.322, 7.5], [9.786, 8.22, 6.292], [7.77, 4.099, 6.914], [8.238, 8.695, 10.103], [9.235, 4.966, 9.133], [4.749, 0.552, 9.686], [6.305, 4.276, 6.255], [5.329, 0.082, 6.536], [9.154, 2.667, 11.296], [7.97, 1.132, 6.809], [10.423, 5.112, 8.041], [2.225, 8.054, 11.435], [2.234, 2.288, 17.835], [4.499, 7.183, 20.871], [5.725, 7.041, 24.539], [10.073, 5.472, 18.857], [4.264, 3.217, 16.489], [4.953, 3.598, 20.735], [4.546, 0.008, 20.983], [7.092, 10.445, 20.764], [8.488, 1.79, 22.776], [1.768, 8.787, 24.165], [4.354, 0.038, 23.066], [9.939, 10.324, 20.823], [9.602, 3.54, 23.066], [5.691, 5.543, 20.363], [5.766, 5.284, 22.583], [7.395, 8.825, 18.899], [9.839, 3.648, 20.898], [7.255, 5.16, 19.078], [8.167, 7.036, 24.591], [2.915, 0.037, 24.589], [3.239, 5.288, 22.777], [4.864, 8.821, 18.661], [0.474, 7.04, 24.537], [7.453, 1.9, 19.445], [5.725, 3.537, 24.54], [0.518, 8.786, 22.58], [2.916, 3.537, 24.593], [1.767, 5.287, 24.165], [8.167, 0.037, 24.589], [7.02, 8.786, 24.166], [4.539, 1.824, 18.893], [1.768, 1.785, 24.165], [7.043, 7.086, 20.598], [0.516, 5.288, 22.579], [0.054, 2.817, 15.402], [5.919, 8.81, 20.481], [8.113, 2.748, 16.811], [3.238, 1.789, 22.776], [8.49, 8.787, 22.776], [8.487, 5.288, 22.775], [3.205, 7.591, 18.921], [2.28, 7.354, 17.183], [9.758, 6.987, 20.899], [2.638, 0.915, 14.813], [8.166, 3.539, 24.592], [5.766, 1.779, 22.583], [0.696, 5.181, 20.501], [0.515, 1.779, 22.581], [3.64, 3.584, 18.65], [8.087, 0.003, 17.153], [7.018, 1.786, 24.167], [8.546, 6.968, 19.064], [6.273, 9.463, 17.214], [3.448, 1.424, 16.526], [9.655, 1.25, 16.445], [8.57, 0.052, 19.303], [4.353, 3.539, 23.069], [5.746, 1.59, 20.478], [2.916, 7.037, 24.59], [5.766, 8.785, 22.582], [9.936, 8.597, 18.755], [9.604, 0.038, 23.064], [7.019, 5.287, 24.167], [3.238, 8.788, 22.776], [0.475, 3.539, 24.535], [4.354, 7.039, 23.066], [5.726, 0.039, 24.538], [0.475, 0.038, 24.537], [4.306, 5.566, 18.796], [0.569, 8.569, 20.439], [2.156, 9.268, 19.485], [9.604, 7.038, 23.064], [1.808, 6.869, 20.235], [0.178, 8.101, 16.278], [3.698, 6.107, 15.027], [5.621, 7.338, 14.01], [1.668, 1.332, 20.229], [7.552, 6.58, 14.884], [8.376, 4.179, 14.444], [5.13, 3.551, 11.527], [10.006, 3.139, 12.643], [8.841, 10.118, 12.974], [6.463, 2.868, 15.314], [2.155, 3.952, 19.948], [5.212, 0.48, 16.389], [8.829, 3.545, 18.769], [9.067, 8.502, 14.624], [6.801, 9.763, 12.781], [3.759, 9.577, 13.203], [9.936, 1.442, 18.465], [0.382, 10.223, 16.224], [8.843, 6.864, 16.965], [8.715, 1.505, 14.411], [5.332, 8.266, 12.219]]}, "structure_after_r2SCAN": {"cell_angstrom": [10.5, 10.5, 30.0], "elements": "O O O O Si O O Si O O O Si O O Si O O Si O O O O O O O O O O Si O Si O Si O O Si O Si O O O O Si O Si O O Si O O Si Si Si O O Si O O O O O Si Si O Si Si O Si Si Si O O O O O O O O O O O Hf Hf O Hf Hf O O O O O O O O O O O O O Hf O Hf O Hf O O O Hf O O O O Hf O O O O O Hf O Hf O Hf Hf Hf Hf Hf Hf Hf Hf O O O Hf Hf O O Hf O O O Hf O Hf O Th Ba O Ba Th O O O Th Th O O Th O O O O O O O Th", "tags": "1011110101001111001100110100100110001000100101010101011100000001010010011121111122212121112221212222221212111222111122121121111121221222222211121111111111111111111111", "positions_angstrom": [[1.259, 1.903, 10.077], [8.316, 8.392, 5.586], [6.198, 5.028, 15.305], [2.715, 1.322, 12.221], [2.614, 2.249, 10.925], [9.394, 0.994, 11.103], [6.318, 6.711, 5.407], [9.619, 3.136, 13.982], [1.421, 1.264, 5.661], [5.996, 1.005, 10.634], [6.534, 1.057, 6.086], [5.37, 5.598, 6.099], [4.036, 9.665, 10.266], [4.346, 5.234, 9.744], [1.154, 8.239, 12.59], [2.7, 3.818, 11.266], [9.181, 1.003, 5.727], [1.27, 0.757, 8.958], [1.325, 7.359, 13.907], [5.972, 1.93, 13.252], [0.269, 9.429, 5.862], [5.67, 9.144, 5.894], [10.165, 8.142, 11.801], [3.19, 7.548, 9.019], [2.613, 5.385, 7.702], [7.734, 7.094, 12.144], [7.86, 4.992, 8.263], [8.038, 2.604, 7.444], [4.108, 4.678, 11.254], [3.978, 0.631, 5.862], [2.709, 4.539, 6.318], [9.307, 6.209, 10.152], [2.676, 8.737, 9.988], [3.137, 3.019, 6.615], [5.168, 0.045, 8.159], [8.206, 8.943, 8.486], [1.469, 9.735, 9.564], [0.126, 0.5, 6.245], [1.202, 4.577, 5.726], [2.591, 0.856, 8.031], [6.559, 8.148, 15.991], [9.595, 8.329, 7.908], [6.825, 8.054, 6.168], [4.141, 5.902, 12.25], [2.78, 1.459, 6.53], [3.798, 1.82, 9.89], [8.992, 4.563, 5.924], [8.845, 7.44, 11.058], [10.44, 6.802, 5.933], [7.677, 2.864, 11.51], [10.389, 5.257, 6.406], [2.679, 0.143, 13.34], [3.793, 6.082, 8.543], [1.202, 9.851, 13.031], [9.514, 3.579, 9.904], [6.191, 2.288, 11.708], [3.939, 5.173, 5.43], [8.042, 10.459, 7.921], [7.034, 8.044, 7.797], [0.086, 0.824, 7.857], [4.993, 6.322, 7.5], [9.786, 8.22, 6.292], [7.77, 4.099, 6.914], [8.227, 8.67, 10.094], [9.235, 4.966, 9.133], [4.764, 0.546, 9.673], [6.305, 4.276, 6.255], [5.329, 0.082, 6.536], [9.236, 2.597, 11.169], [7.97, 1.132, 6.809], [10.423, 5.112, 8.041], [2.247, 8.02, 11.38], [2.32, 2.48, 17.61], [4.601, 7.362, 20.572], [5.831, 7.216, 24.236], [10.214, 5.636, 18.58], [4.313, 3.377, 16.244], [5.037, 3.755, 20.403], [4.64, 0.179, 20.68], [7.183, 10.62, 20.472], [8.594, 1.965, 22.473], [1.874, 8.962, 23.862], [4.46, 0.213, 22.763], [10.043, 10.486, 20.542], [9.708, 3.715, 22.763], [5.795, 5.714, 20.066], [5.872, 5.46, 22.28], [7.518, 8.995, 18.635], [9.962, 3.827, 20.615], [7.375, 5.303, 18.847], [8.273, 7.211, 24.288], [3.022, 0.212, 24.286], [3.345, 5.463, 22.474], [4.971, 9.013, 18.356], [0.581, 7.215, 24.234], [7.554, 2.074, 19.169], [5.831, 3.712, 24.238], [0.624, 8.961, 22.277], [3.022, 3.712, 24.29], [1.873, 5.462, 23.862], [8.273, 0.212, 24.286], [7.126, 8.962, 23.863], [4.634, 1.949, 18.559], [1.874, 1.96, 23.862], [7.132, 7.258, 20.308], [0.622, 5.463, 22.276], [0.226, 2.941, 15.144], [6.019, 8.984, 20.18], [8.323, 2.914, 16.581], [3.345, 1.964, 22.474], [8.596, 8.962, 22.473], [8.593, 5.464, 22.472], [3.32, 7.776, 18.648], [2.409, 7.453, 16.944], [9.864, 7.159, 20.616], [2.755, 0.88, 14.769], [8.272, 3.714, 24.29], [5.872, 1.954, 22.28], [0.824, 5.373, 20.218], [0.621, 1.954, 22.278], [3.752, 3.767, 18.398], [8.252, 0.188, 16.91], [7.124, 1.961, 23.864], [8.643, 7.126, 18.796], [6.422, 9.691, 16.96], [3.604, 1.55, 16.411], [9.859, 1.39, 16.228], [8.679, 0.231, 19.034], [4.459, 3.714, 22.766], [5.836, 1.75, 20.172], [3.022, 7.212, 24.288], [5.873, 8.96, 22.28], [10.045, 8.727, 18.468], [9.71, 0.214, 22.761], [7.125, 5.462, 23.864], [3.345, 8.963, 22.473], [0.582, 3.714, 24.232], [4.46, 7.214, 22.763], [5.832, 0.214, 24.236], [0.581, 0.213, 24.234], [4.428, 5.742, 18.497], [0.677, 8.74, 20.136], [2.253, 9.453, 19.174], [9.71, 7.213, 22.761], [1.928, 7.058, 19.969], [0.285, 8.172, 16.073], [3.715, 5.931, 14.909], [5.613, 7.25, 13.926], [1.767, 1.504, 19.953], [7.631, 6.614, 14.697], [8.515, 4.291, 14.186], [5.255, 3.562, 11.408], [10.147, 3.121, 12.443], [8.902, 10.171, 12.9], [6.59, 2.907, 15.176], [2.276, 4.146, 19.691], [5.465, 0.788, 16.137], [8.957, 3.706, 18.526], [9.213, 8.52, 14.444], [6.884, 9.677, 12.715], [3.798, 9.518, 13.157], [10.085, 1.611, 18.249], [0.486, 10.316, 15.994], [8.913, 6.923, 16.74], [8.816, 1.627, 14.251], [5.359, 8.225, 12.17]]}, "run_times": ["melt and quench of 2 cells with the learned potential PET-MAD, 64 runs (166 atoms): 2,287 to 4,981 s each on 4 vCPUs (AMD EPYC, Intel Xeon).", "r²SCAN relaxation, 128 runs (166 atoms): 161 to 1,592 s each on 16 vCPUs (AMD EPYC, Intel Xeon).", "HSE06 single point, 4 runs (166 atoms): 442 to 631 s each on 16 vCPUs (AMD EPYC)."]}